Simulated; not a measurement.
{"formula": "Rb2U2ZrS6", "space_group": "C2/m", "property": "magnetic ground state among collinear orders", "method": {"name": "r²SCAN+rVV10", "program": "dft", "known_error": "On compounds of Ce, Yb and the actinides in our tests, it told rightly whether a magnet has a net moment or is an antiferromagnet in 29 of 41, and gave moments to 30 of 43 that have no magnetic order. Its competing phases and elements may have used any of our builds. Put on one zero, their energies agreed within 0.13 meV per atom in nine of ten, but about one magnetic run in fifty ended in another state."}, "notes": ["The moments are spins alone, and a site's is that within a sphere whose radius is about 0.4 of its atom's shortest bond.", "The values with spin–orbit coupling rest on a further run, with no atom moved and the spins started along c. All the others leave it out. A small change in an actinide's spin doesn't show that the coupling matters little.", "The polarisation is averaged over about 0.1 eV.", "A partly filled 5f shell has several states in r²SCAN, and a calculation can end in one that is up to 0.1 eV per atom above the lowest, with another gap and another ranking of the magnetic orders.", "The moments on uranium are the spins alone, without the orbital moment, which opposes the spin and is usually as large or larger. The real moments on uranium, and their order, may be quite different, or they may vanish.", "r²SCAN+rVV10 can give a metal moments that are too large, or that the real one lacks, and can choose the wrong order."], "caution": "Some of these results are doubtful; see the notes after them.", "values": {"magnetic_order": "ferromagnetic", "kind_of_order_is_decided_in_this_method": false, "net_moment_μB_per_formula_unit": 6.0, "magnetisation_T": 0.22, "site_moments_μB": {"U": 2.39, "Zr": 0.25}, "spin_polarisation_at_fermi_level_percent": 100, "whole_band_gap_of_the_insulating_spin_eV": 2.79, "with_spin_orbit": {"sizes_of_spin_moments_μB": {"U": 2.24, "Zr": 0.27}, "net_spin_moment_μB_per_formula_unit": 5.77}, "without_it_on_the_same_k_points": {"sizes_of_spin_moments_μB": {"U": 2.39, "Zr": 0.24}, "net_spin_moment_μB_per_formula_unit": 6.0}, "list_of_orders_from_another_structure_or_filling": [{"order": "spins opposed in none of the U–U pairs at 3.92 Å, half at 3.98 Å and half at 8.10 Å", "energy_meV_per_magnetic_atom": -14.3}, {"order": "parallel spins", "energy_meV_per_magnetic_atom": 0}, {"order": "spins opposed in none of the U–U pairs at 3.92 Å, none at 3.98 Å and all at 8.10 Å", "energy_meV_per_magnetic_atom": 0.1}, {"order": "spins opposed in all of the U–U pairs at 3.92 Å, half at 3.98 Å and half at 8.10 Å", "energy_meV_per_magnetic_atom": 4.8}]}, "structure": {"cell": {"a": 6.882, "b": 11.803, "c": 8.128, "beta": 106.51}, "sites": [["Rb", "4g", 0, 0.1696, 0], ["U", "4h", 0, 0.334, 0.5], ["Zr", "2c", 0, 0, 0.5], ["S", "4i", 0.2487, 0, 0.3094], ["S", "8j", 0.2226, 0.1578, 0.6907]], "relaxed_in": "r²SCAN+rVV10", "starting_structure": "a calculated one from the Alexandria database"}, "ground_state": {"method": "r²SCAN+rVV10", "program": "dft", "energy_above_hull_meV_per_atom": 23}, "notes_on_the_results": {"notes": ["By their coarse meshes of k-points, the list's energies can be several meV off.", "The runs in the list of orders had another structure, spin state or filling of the orbitals than the ground state, so their energies don't measure the coupling of its spins.", "The magnetic order is undecided, since an order that lay near or below parallel spins in rougher runs has no final run on this structure. The values are for the lowest that has one.", "This is the lowest state found from 11 collinear starts. The list's distances and energies, per U, are from rougher runs with fewer k-points, on the structure to which parallel spins first relaxed. With the two compared states relaxed and with the full k-points, the best other state lies 21 meV per U higher. The list leaves out further states, from +6.3 up.", "Parallel spins gain 37 meV per U by a distortion that changes the crystal's symmetry, to which an opposed order led. Much of that gain may come from another filling of the f orbitals, and not from the atoms' moves.", "Another order, which lay 0.1 meV per U above parallel spins in the rougher runs, has no final run on this state's structure. So their lead may be smaller.", "It is a half-metal, with its gap in the minority spin. r²SCAN puts the filled 5f levels of uranium too high and the empty ones too low, which can close a gap, and then makes its magnetic order and spin polarisation unreliable.", "The ground state's bands, in r²SCAN+rVV10, touch or overlap only slightly, and that functional can close a real gap."]}}